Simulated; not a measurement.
{"film": "amorphous In–Sn oxide (In:Sn = 5:1)", "defect": "one added H", "series": "Added H atoms in amorphous In–Sn oxide (In:Sn = 5:1), from site to site", "method": "Plane-wave PAW DFT in our DFT code, at the one k-point (¼, ¼, ¼) and at the film's own fixed lattice. r²SCAN found the structures, with the middle of a smooth cutoff at 330 eV in the searches and then at 540 eV. HSE06, DD-PBE0 and HISS are single points at those structures, at 510 eV. DD-PBE0 has 1/ε∞ = 0.242 of exact exchange, by the film's calculated ε∞, and HISS is a double range-separated hybrid. An even number of electrons was relaxed without spin, and then tested for a lower magnetic state in r²SCAN, but in the hybrids only at saddles with a narrow gap. \"HSE06, relaxed\" is no single point, but has each structure converged again in HSE06. At each charge DFT relaxed starting structures about the site, and for a full shell that stayed there a learned potential proposed more. The lowest form at the site was taken, which needn't be the lowest in the cell. Where hops were searched, it then settled, step by step, into any lower minimum that it reaches with its electrons kept, either over less than 0.2 eV or, if that minimum is no hop away, by a way no higher than its lowest hop. Values are for the settled form unless they say otherwise. H was searched throughout one sphere, of radius 3.5 Å about an O, so its forms lie at different places. At +1 it's a hydroxyl. At −1 it was searched as H⁻ on metal, and separately as a hydroxyl beside two electrons that metals trap within 4.2 Å of the H, and a level takes the lower of those in each method unless it says otherwise. That second search mostly began by drawing two metals together as the O between them made way, or by making room for a lone pair on any Sn, Sb or Ge. It had no learned potential, hops or settling, so how fast its form arises is unknown, and charge 0 wasn't started from it. A formation energy has the Fermi level at the conduction edge, counts O from ½O₂ and H from ½H₂ at rest, and has Kumagai and Oba's correction for a charge's images. A level (q/q′) is the Fermi level at which those charges tie. Levels are counted from the same method's conduction edge in the perfect cell, with its atoms at rest, so a negative one is in the gap and a positive one in the band. That edge is at Γ, from a 2×2×2 mesh. Electrons that spread over more than a quarter of the atoms are the band's, and give no value. Atoms' shares and charges, lengths and harmonic wavenumbers are r²SCAN's. A free energy adds the ideal gas and three modes for each atom that comes or goes, and no other change in the film's vibrations or edges. To see whether the glass itself had relaxed, each full shell's form was undone, with any missing O put back in the best of up to 25 holes. A form one hop away wasn't, and may include such a gain. It's the end of one of the lowest few hops, and others may end lower. A metal counts as bonded to O and to H within 2.65 and 2.45 Å for In and 2.6 and 2.35 Å for Sn. A bond to O is broken or made if it passes that by 0.15 Å on both sides. Coordinates are in Å from the O, the vacant site, the H or the middle of two H.", "film's_making": "The film is modelled by 6 cubic and periodic cells of 155 atoms, with no surface and no hydrogen of their own. They're fully oxidised (In at +3, Sn at +4), so no cation dopes them, and they have no carriers. A learned potential cooled each from a melt, at 30 K/ps from 1,900 to 700 K, at no pressure. Its cations began mixed at random, and cells so small can't show whether they would separate. 3 more of this film's cells were dropped for beginning to crystallise. r²SCAN relaxed the cells to zero pressure, though a cube keeps a shear stress, mostly of 1 to 2 GPa, and aged them: it put a vacancy (neutral, and +2) or a proton at each O, or a hydride beside each metal atom, relaxed, undid that and relaxed again, and kept forms that were over 0.04 eV lower with no O–O or metal–metal bond. A wider search can still find lower ones. A sputtered or ALD film isn't made so, and its structure may differ.", "known_errors": "A random sample of defects was repeated, across some tens of amorphous oxides of In or Sn with various other cations. At the same structures, 34 r²SCAN levels differed in VASP by 0.03 eV, and 70 formation energies by 0.05 (root mean squares; 2 and 4% of the gap). From each method's conduction edge, 136 levels lay on average 0.53 eV higher in r²SCAN than in the RPA with G₀W₀'s edge, and 0.38 higher in HSE06 (20 and 14% of G₀W₀'s gap). DD-PBE0's and HISS's differed from the RPA's by 2 and 4% of it (root mean squares), though their gaps are 19 and 23% wider. None of those was a one-electron level, or that of a hydroxyl's own search. At 16 sites in ten oxides with other cations than In, Ga and Zn, about 50% more starts were added to r²SCAN's search for a hydroxyl at −1. Fourteen kept their energy within 0.05 eV. One came out 0.09 eV higher, and one 0.74 lower, which lowers its level by about a third of r²SCAN's gap. The following tests are of the same methods in amorphous In–Ga–Zn oxides. At 34 sites r²SCAN's search was repeated with twice the effort and another seed. Of their 60 forms, 49 kept their energy within 0.05 eV. Seven came out lower, by up to 0.4 eV (about 30% of r²SCAN's gap), and four higher, by up to 0.75. Forms in five compositions were relaxed again in cells eight times as large, in r²SCAN at the lower cutoff and with no new search. Some bare vacancies then gave their electrons to the band, and fell by 0.4 to 1.5 eV (30% of r²SCAN's gap or more), so the small cell can hold forms that a film wouldn't. They were all three neutral ones whose filled level lay within 0.3 eV of the conduction edge, three of 13 from there to 0.7, and seven of nine at +1 within 0.6, but none of 13 deeper forms. With electrons kept at the defect, 39 levels moved by 0.05 eV (root mean square; 4% of that gap), and 81 formation energies by 0.06, but 20 others, in which more than five atoms move over 0.5 Å, by 0.18 (15%). Those tests were made before the hydroxyl was searched at −1. With about twice the starts its energy stayed within 0.05 eV at 17 of 24 sites, fell at six, by up to 0.3 eV (about 25% of r²SCAN's gap), and rose at one, by 0.4. A site then also starts from the whole cell's other minima, which lowered about one in eight, by a median of 0.3 eV and up to 1.2. Others may be missed by as much. In cells eight times as large, 20 forms with two electrons trapped beside one H were relaxed again too. Five of the nine whose filled level lay over r²SCAN's conduction edge or within 0.3 eV of it gave them to the band, but none of 11 deeper ones. With their electrons kept, their levels moved by 0.05 eV (root mean square; 3% of r²SCAN's gap). With the hydroxyl, 13 r²SCAN levels differed in VASP by 0.02 eV (2% of the gap), and 11 lay on average 0.57 eV over the RPA's, HSE06's 0.36 over, DD-PBE0's 0.04 under and HISS's 0.06 over (19, 12, 1 and 2% of G₀W₀'s gap). The correction for images puts its whole charge at the H, which by a model of two point charges lowers its level by about 0.02 eV.", "lab_check": "Nothing that this method gives for defects in this film has been checked against measurements. Against six measured amorphous oxides with Sn or Mg, HSE06's gaps were on average 31% too narrow, and HISS's and DD-PBE0's 12 and 15% off (root mean squares). What follows is of the same method in oxides of In, Ga and Zn alone. We found no measured thermodynamic level or formation energy of this defect in an amorphous film, so those and their trends with composition are unchecked. r²SCAN and HSE06 make H a shallow donor in crystalline ZnO, In₂O₃ and β-Ga₂O₃, as H or muonium is observed to be, while DD-PBE0 and HISS put its (+1/−1) level 0.3 eV under β-Ga₂O₃'s conduction edge. In dense amorphous InGaZnO₄ each method makes the lowest H⁺ stabler than the lowest H⁻ up to the conduction edge, in all eight cells, and in HSE06 no neutral atom was stable at any of 58 sites, as measured carriers and muons imply. A hydroxyl beside two trapped electrons, which was searched after that check, is stabler than the cell's lowest H⁺ at the edge in one of them in DD-PBE0 and HISS, and in none in r²SCAN or HSE06. With no bar set, H⁻'s filled level there (at the 50 or so sites where it stood out from the valence band) was on average 27% shallower in HSE06 than a measured state that grows with H but may be OH's, and 3 to 6% deeper in HISS and DD-PBE0. Five of hydrogen's harmonic wavenumbers in crystalline ZnO and In₂O₃ were 5.3% from measured ones in r²SCAN (root mean square, with the stretches' anharmonicity taken out), which just misses our bar of 5%. HSE06's gap of amorphous InGaZnO₄ is 21% under measured ones, and DD-PBE0's and HISS's are 8 to 9% over.", "cell": {"atoms": "In50 Sn10 O95", "side_Å": 12.67, "film's_density_g/cm³": 6.92}, "site": "cell 4, site 110, an O that was chosen at random, apart from its cell's others", "cell's_gap_eV": {"r²SCAN": 1.12, "HSE06": 2.09, "DD-PBE0": 2.71, "HISS": 3.06, "HSE06, relaxed": 2.17}, "calculated_static_permittivity_in_the_correction": 17.0, "charges": [{"charge": "+1", "starting_structures": "53, of which 14 went to another place or bonding", "hydrogen_is": "a hydroxyl", "hydrogen": [{"nearest_O_Å": 0.984, "next_O_Å": 1.87, "between_those_O_Å": 2.85, "nearest_O's_metals": "In at 2.24 Å (5 O), In at 2.28 Å (6 O), In at 2.40 Å (6 O)", "Bader_charge_e": 0.59}], "from_the_chosen_site_Å": 3.31, "film's_change": {"furthest_move": "In by 1.72 Å", "move_over_0.5_Å": "3 In and 1 O", "bonds_broken": "8 In–O", "bonds_made": "5 In–O"}, "atoms_within_3.5_Å_xyz": "H 0.00 0.00 0.00; O 0.08 -0.50 0.84; O -0.24 1.03 -1.54; O -2.43 0.20 -0.28; O 2.25 -0.09 -1.13; In 2.31 -0.11 1.04; In 0.22 -2.63 0.15; Sn -1.63 2.02 -0.51; In -1.46 -0.60 -2.27; In -2.05 -0.24 1.92; O -0.56 2.73 1.02; O -1.33 -2.38 -1.23; In 1.63 1.67 -2.31; O 2.02 -2.41 1.19; O 2.38 2.02 1.55", "H's_wavenumbers_cm⁻¹": [3349, 1017, 1014], "formation_energy_eV": {"r²SCAN": -1.11, "HSE06": -1.08, "DD-PBE0": -0.8, "HISS": -0.83}, "of_which_the_images'_correction_in_r²SCAN_eV": 0.08, "to_add_for_a_free_energy_eV": {"for its H, against 0.05 bar of H₂": {"100 °C": 0.45}}}, {"charge": "0", "searched_without": "any start from the hydroxyl beside trapped electrons, which with one electron may be a form too, and the lowest", "starting_structures": "2, of which 2 gave electrons to the conduction band", "no_form": "r²SCAN found none here, and the hybrids weren't tried."}, {"charge": "−1", "searched_as": "H⁻ on metal", "starting_structures": "45, of which 5 went to another place or bonding and 19 gave electrons to the conduction band", "hydrogen_is": "H on metal", "hydrogen": [{"nearest_O_Å": 2.456, "its_metals": "In at 1.79 Å (5 O), In at 2.33 Å (6 O), In at 2.36 Å (6 O)", "Bader_charge_e": -0.44}], "from_the_chosen_site_Å": 2.79, "film's_change": {"furthest_move": "O by 1.38 Å", "move_over_0.5_Å": "1 O", "bonds_broken": "1 In–O", "bonds_made": "1 In–O"}, "atoms_within_3.5_Å_xyz": "H 0.00 0.00 0.00; In -0.19 0.19 -1.77; In -0.21 -1.60 1.68; In 0.96 1.45 1.60; O 1.91 -0.52 1.45; O -0.82 -2.41 -0.12; O -0.89 2.28 0.85; O 2.08 0.44 -1.60; O -0.39 0.18 2.72; O -2.30 0.76 -1.47; O 0.11 2.32 -2.12; O -2.72 -0.87 1.33; Sn 3.03 -0.92 -0.22; O -0.34 -1.67 -2.80; In -1.82 2.82 -0.96", "H's_wavenumbers_cm⁻¹": [1582, 729, 696], "highest_filled_Kohn–Sham_level_with_over_8%_on_H,_where_near_or_over_the_valence_edge_eV": {"r²SCAN": -0.87, "HSE06": -1.67, "DD-PBE0": -2.28, "HISS": -2.48, "HSE06, relaxed": -1.74}, "formation_energy_eV": {"r²SCAN": 1.35, "HSE06": 1.27, "DD-PBE0": 0.99, "HISS": 0.85, "HSE06, relaxed": 1.22}, "of_which_the_images'_correction_in_r²SCAN_eV": 0.09, "to_add_for_a_free_energy_eV": {"for its H, against 0.05 bar of H₂": {"100 °C": 0.3, "250 °C": 0.42}}}, {"charge": "−1", "searched_as": "a hydroxyl beside two trapped electrons", "starting_structures": "113, of which 88 gave electrons to the conduction band, 11 went to another place or bonding and 1 trapped their charge elsewhere in the film", "hydrogen_is": "a hydroxyl", "hydrogen": [{"nearest_O_Å": 0.991, "next_O_Å": 1.77, "between_those_O_Å": 2.74, "nearest_O's_metals": "Sn at 2.07 Å (6 O), In at 2.32 Å (6 O)", "Bader_charge_e": 0.62}], "trapped_electrons": {"of_the_highest_filled_level": "Sn with 3 O has 31% (and gains 1.10 e)"}, "from_the_chosen_site_Å": 2.89, "film's_change": {"furthest_move": "Sn by 3.01 Å", "move_over_0.5_Å": "1 Sn and 1 O", "bonds_broken": "1 In–O and 4 Sn–O", "bonds_made": "1 In–O and 2 Sn–O"}, "atoms_within_3.5_Å_xyz": "H 0.00 0.00 0.00; O 0.53 -0.83 -0.10; O -1.22 1.27 -0.23; O -0.89 -0.04 2.44; Sn -0.54 -2.32 -1.06; In -2.50 0.05 1.01; In 2.24 -0.37 -1.60; O -1.35 -0.90 -2.44; O -2.41 -1.77 -0.26; In -1.24 1.40 -2.42; O 1.00 0.75 -2.88; O 2.80 1.41 -0.48; In 0.09 -1.73 2.93; In -0.97 3.30 0.33; O 1.13 -2.22 -2.42; O 2.07 0.68 2.71", "H's_wavenumbers_cm⁻¹": [3218, 1132, 858], "trapped_electrons'_Kohn–Sham_level_eV": {"r²SCAN": -0.29, "HSE06": -0.85, "DD-PBE0": -1.45, "HISS": -1.45, "HSE06, relaxed": -0.92}, "formation_energy_eV": {"r²SCAN": 0.57, "HSE06": 0.35, "DD-PBE0": 0.07, "HISS": 0.04, "HSE06, relaxed": 0.31}, "of_which_the_images'_correction_in_r²SCAN_eV": 0.08, "to_add_for_a_free_energy_eV": {"for its H, against 0.05 bar of H₂": {"100 °C": 0.44}}, "relaxed_at_+1,_in_r²SCAN_at_the_lower_cutoff": {"over_the_form_given_at_+1_eV": 1.07, "film's_furthest_atom_from_its_first_place_Å": 2.6}}], "level_(+1/−1)_from_the_conduction_edge_eV": {"r²SCAN": 0.84, "HSE06": 0.71, "DD-PBE0": 0.43, "HISS": 0.43}, "that_level_with_each_form_at_−1_eV": {"searched as H⁻ on metal": {"r²SCAN": 1.23, "HSE06": 1.17, "DD-PBE0": 0.89, "HISS": 0.84}, "searched as a hydroxyl beside two trapped electrons": {"r²SCAN": 0.84, "HSE06": 0.71, "DD-PBE0": 0.43, "HISS": 0.43}}, "stable_charge_at_the_conduction_edge,_before_any_hop": {"r²SCAN": "+1", "HSE06": "+1", "DD-PBE0": "+1", "HISS": "+1"}, "those_methods_agree_on_it": true, "notes": ["At charge +1, relaxing in HSE06 led to another structure, with a move of 0.6 Å, so that has no value.", "At charge +1, the film doesn't go back once the defect is undone, but in r²SCAN stays 0.36 eV over where it began.", "In the second form at −1, in r²SCAN, the highest filled level lies over the conduction edge or within 0.3 eV of it, so in a larger cell the band may take its electrons.", "In the second form at −1, the film doesn't go back once the defect is undone, but in r²SCAN stays 2.02 eV over where it began."], "note_on_the_runs": "A run of rough relaxations has up to four, with the time of all and the steps of the longest.", "run_times": ["rough r²SCAN relaxations of a search, in our DFT code, 63 runs (155 to 156 atoms): 69 to 2,931 s each on 4 vCPUs (AMD EPYC, AMD EPYC 9755, Intel Xeon).", "relaxations with a learned potential, and not DFT, 2 runs (156 atoms): 5 to 8 s each on one shared H100.", "r²SCAN relaxation and single point, in our DFT code, 7 runs (155 to 156 atoms): 172 to 701 s each on 8 vCPUs (AMD EPYC, AMD EPYC 9755, Intel Xeon).", "single points in HSE06, DD-PBE0, HISS, with the search for lower states, in our DFT code, 4 runs (155 to 156 atoms): 35 to 51 s each on one H100.", "HSE06 relaxation and single point, in our DFT code, 4 runs (155 to 156 atoms): 22 to 26 s each on one H100.", "r²SCAN force constants by finite differences, in our DFT code, 3 runs (156 atoms): 204 to 703 s each on 8 vCPUs (AMD EPYC 9755, Intel Xeon).", "the molecule H₂ in each method, in our DFT code (2 atoms): 97 s on 8 vCPUs (AMD EPYC).", "single points in r²SCAN, HSE06, DD-PBE0, HISS, with the search for lower states, in our DFT code (155 atoms): 104 s on one H100.", "single points in HSE06, with the search for lower states, in our DFT code (155 atoms): 36 s on one H100."]}